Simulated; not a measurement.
{"formula": "Sr4Mn3O8Cl2", "space_group": "I4/mmm", "property": "magnetic ground state among collinear orders", "method": {"name": "r²SCAN+U (U = 1.7 eV on Mn)", "program": "dft", "known_error": "On oxides and halides with a U in our tests, it told rightly whether a magnet has a net moment or is an antiferromagnet in 158 of 184, missed measured ordered moments by 0.3 μB on average, and gave an order to 10 of 11 that really have none. Its competing phases and elements may have used one too. Put on one zero, their energies agreed within 0.13 meV per atom in nine of ten, but about one magnetic run in fifty ended in another state."}, "notes": ["The moments are spins alone, and a site's is that within a sphere whose radius is about 0.4 of its atom's shortest bond.", "A label such as Mn1 counts that element's sites, in the structure's order.", "In our tests on oxides, the gap in r²SCAN with a U missed measured ones by 0.5 eV on average, and was about as often too wide as too narrow."], "caution": "Some of these results are doubtful; see the notes after them.", "values": {"magnetic_order": "antiferromagnetic", "kind_of_order_is_decided_in_this_method": true, "net_moment_μB_per_formula_unit": 0.0, "site_moments_μB": {"Mn1": [2.72, -2.72], "Mn2": [3.2, -3.2], "O2": [0.08, -0.08]}, "list_of_orders": [{"order": "parallel spins", "energy_meV_per_magnetic_atom": 0}, {"order": "spins opposed in none of the Mn1–Mn1 pairs at 3.86 Å, none of the Mn2–Mn2 pairs at 3.86 Å, none of the Mn1–Mn2 pairs at 3.87 Å and all of the Mn2–Mn2 pairs at 8.94 Å", "energy_meV_per_magnetic_atom": 0.0}, {"order": "spins opposed in half of the Mn1–Mn1 pairs at 3.86 Å, half of the Mn2–Mn2 pairs at 3.86 Å, none of the Mn1–Mn2 pairs at 3.87 Å and half of the Mn2–Mn2 pairs at 8.94 Å", "energy_meV_per_magnetic_atom": 10.2}, {"order": "the ground state's order (spins opposed in all of the Mn1–Mn1 pairs at 3.86 Å, all of the Mn2–Mn2 pairs at 3.86 Å, none of the Mn1–Mn2 pairs at 3.87 Å and half of the Mn2–Mn2 pairs at 8.94 Å)", "energy_meV_per_magnetic_atom": 10.5}, {"order": "spins opposed in all of the Mn1–Mn1 pairs at 3.86 Å, all of the Mn2–Mn2 pairs at 3.86 Å, all of the Mn1–Mn2 pairs at 3.87 Å and half of the Mn2–Mn2 pairs at 8.94 Å", "energy_meV_per_magnetic_atom": 82}]}, "structure": {"cell": {"a": 3.834, "c": 32.797}, "sites": [["Sr", "4e", 0, 0, 0.323], ["Sr", "4e", 0, 0, 0.4427], ["Mn", "2a", 0, 0, 0], ["Mn", "4e", 0, 0, 0.1189], ["O", "4c", 0, 0.5, 0], ["O", "4e", 0, 0, 0.0585], ["O", "8g", 0, 0.5, 0.127], ["Cl", "4e", 0, 0, 0.2146]], "relaxed_in": "r²SCAN+U (U = 1.7 eV on Mn)", "starting_structure": "a calculated one from the Materials Project"}, "ground_state": {"method": "r²SCAN+U", "program": "dft", "energy_above_hull_meV_per_atom": 0}, "notes_on_the_results": {"notes": ["By their coarse meshes of k-points, the list's energies can be several meV off.", "Spins are opposed in all of the Mn1–Mn1 pairs at 3.83 Å and in all of the Mn2–Mn2 pairs at 3.83 Å. The spins form alternating (110) layers, 2.7 Å apart. The pairs that O bridges at over 140° are Mn–O–Mn at 3.83 Å (164 to 180°), all opposed; and Mn–O–Mn at 3.90 Å (180°), all parallel.", "This is the lowest state found from 11 collinear starts. The list's distances and energies, per Mn, are from rougher runs with fewer k-points, on the structure relaxed from parallel spins. With the two compared states relaxed and with the full k-points, this state lies 2.9 meV per Mn below parallel spins. The list leaves out further states, from +12.4 up. In the list, the states at 0, 0.0, +10.2 and +82 are metals.", "The electrons with a U may settle in several states, and this is the lowest that a search found in this cell."]}}